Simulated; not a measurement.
{"formula": "Sr2Bi2CuO6", "space_group": "Cccm", "property": "band gap", "method": {"name": "HSE06, without phonons or spin–orbit coupling", "program": "dft", "known_error": "In our tests HSE06 left no gap in two magnets that are measured to have one of about 1 eV or more."}, "notes": ["The calculation keeps the crystal's symmetry, so it could miss a gap that needs orbitals or charges to order, or atoms to pair.", "The remaining notes are on the crystal's structure and ground state.", "r²SCAN binds monovalent Cu in oxides too weakly against divalent Cu and the metal, by about 0.1 eV for each Cu atom in our test against measurement. So it makes Cu₂O unstable against CuO and Cu, though the real one is stable.", "Without a U, r²SCAN+rVV10 can turn an insulating oxide or halide with moments into a metal.", "r²SCAN+rVV10 can give a metal moments that are too large, or that the real one lacks, and can choose the wrong order."], "values": {"band_gap_eV": 0.0, "sizes_of_the_largest_moments_within_atomic_spheres_μB": {"Cu": 0.61}}, "structure": {"cell": {"a": 5.427, "b": 24.94, "c": 5.073}, "sites": [["Sr", "8l", 0.2475, 0.6792, 0], ["Bi", "8l", 0.2301, 0.0639, 0], ["Cu", "4e", 0.25, 0.25, 0], ["O", "8h", 0, 0.249, 0.25], ["O", "8l", 0.1602, 0.933, 0], ["O", "8l", 0.2308, 0.3553, 0]], "relaxed_in": "r²SCAN+rVV10", "starting_structure": "a calculated one from the Open Quantum Materials Database"}, "ground_state": {"method": "r²SCAN+rVV10", "program": "dft", "energy_above_hull_meV_per_atom": 44, "band_gap_eV": 0.0, "band_gap_with_spin_orbit_eV": 0.0, "magnetic_order": "antiferromagnetic"}, "run_times": {"this_property": ["HSE06 single point with band energies (22 atoms, 60 k-points, bands at 6 k-points, spin-polarised): 2.4 min on 16 vCPUs (AMD EPYC).", "HSE06 single point with band energies (22 atoms, 60 k-points, bands at 7 k-points, spin-polarised): 96 s on 32 vCPUs (AMD EPYC).", "PBEsol+U single point, 2 runs (22 atoms, 9 k-points, spin-polarised): 13 to 18 s each on 4 vCPUs.", "PBEsol+U search for the lowest filling of the orbitals (22 atoms, 9 k-points, spin-polarised, light settings): 80 s on 4 vCPUs (Intel Xeon).", "Together these used 96 vCPU-minutes."]}}